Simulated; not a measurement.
{"formula": "Sr2Fe2O5", "space_group": "Fmmm", "property": "relaxed structure and formation energy", "method": {"name": "r²SCAN+U (U = 2.5 eV on Fe)", "program": "dft", "known_error": "On oxides and halides with a U in our tests, it missed measured formation enthalpies by 0.03 eV per atom and volumes by 1% on average. Its competing phases and elements may have used any of our builds. Put on one zero, their energies agreed within 0.13 meV per atom in nine of ten, but about one magnetic run in fifty ended in another state."}, "notes": ["A learned potential took the relaxation's first steps, and DFT finished it. No distortion of lower symmetry was looked for, except any that an order of spins or orbitals brings, so the crystal may be unstable against one.", "The hull is built from a list of measured and predicted phases of these elements, in the same method. Most of those were relaxed by a learned potential and then loosely by DFT, which in a few left the potential's cell as it was.", "The energies of the metals with a U, and of O₂, F₂ and Cl₂, each have a shift that is fitted to measured formation enthalpies.", "A label such as Fe1 counts that element's sites, in the structure's order.", "The formation energy is relative to fcc Sr (ferromagnetic in r²SCAN, unlike the real metal; the moments lower that metal by about 8 meV per Sr atom), Fe's fitted energy and O₂'s fitted energy.", "Its gap is called direct or indirect in the zone of the magnetic cell, which is twice as large as the crystal's primitive cell and folds its bands.", "In our tests on oxides, the gap in r²SCAN with a U missed measured ones by 0.5 eV on average, and was about as often too wide as too narrow.", "r²SCAN+U can choose the wrong magnetic order, or give one to a crystal that really has none."], "structure": {"cell": {"a": 7.83, "b": 8.007, "c": 15.724}, "sites": [["Sr", "16m", 0, 0.2345, 0.143], ["Fe", "8d", 0.25, 0, 0.25], ["Fe", "8g", 0.3198, 0, 0], ["O", "8f", 0.25, 0.25, 0.25], ["O", "8h", 0, 0.3341, 0], ["O", "8i", 0, 0, 0.2581], ["O", "16n", 0.2274, 0, 0.1095]], "relaxed_in": "r²SCAN+U (U = 2.5 eV on Fe)", "before_relaxation": {"source": "a calculated one from the Materials Project", "space_group": "C2/m", "cell": {"a": 7.937, "b": 15.819, "c": 5.636, "beta": 134.07}, "sites": [["Sr", "8j", 0.2309, 0.1428, 0.4654], ["Fe", "4e", 0.25, 0.25, 0], ["Fe", "4i", 0.3141, 0, 0.9879], ["O", "4g", 0, 0.2588, 0], ["O", "4h", 0, 0.2541, 0.5], ["O", "4i", 0.3447, 0, 0.6694], ["O", "8j", 0.213, 0.1094, 0.976]]}}, "values": {"formation_energy_eV_per_atom": -2.388, "energy_above_hull_meV_per_atom": 27, "band_gap_eV": 2.1, "gap_is_direct": false, "least_direct_gap_eV": 2.27, "density_g_per_cm3": 4.94, "volume_Å3_per_atom": 13.69, "magnetic_order": "antiferromagnetic", "kind_of_order_is_decided_in_this_method": true, "net_moment_μB_per_formula_unit": 0.0, "dimensions_of_bonding": 3, "is_polar": false, "nearest_neighbours_Å": {"Fe–O": 1.87, "Sr–O": 2.39}, "neighbours": {"Sr": "9 O (7 at 2.39 to 2.64 and 2 at 3.06 Å)", "Fe1": "6 O (2 at 1.96, 2 at 2.00 and 2 at 2.22 Å) [FeO₆ octahedron, uneven bonds]", "Fe2": "4 O (2 at 1.87 and 2 at 1.94 Å) [FeO₄, with angles of 87, 106 and 134°]", "O1 and O3": "2 Fe at 1.96 to 2.00 Å (173 to 180° apart) and 4 Sr at 2.58 to 2.63 Å", "O2": "2 Fe at 1.94 Å (93° apart) and 2 Sr at 2.39 Å", "O4": "2 Fe at 1.87 and 2.22 Å (153° apart) and 4 Sr (2 at 2.64 and 2 at 3.06 Å)"}, "shortest_distances_of_other_pairs_Å": {"Fe–Fe": 2.82, "Sr–Fe": 3.19, "Sr–Sr": 3.37}, "lowest_mixture_of_other_formulas": [{"formula": "Sr3Fe2O6", "space_group": "I4/mmm", "share_of_atoms": 0.611, "formation_energy_eV_per_atom": -2.55, "structure_is_from": "the Materials Project"}, {"formula": "SrFe2O4", "space_group": "P2_1/c", "share_of_atoms": 0.389, "formation_energy_eV_per_atom": -2.159, "structure_is_from": "the Materials Project"}], "energy_above_that_mixture_meV_per_atom": 9}, "measured": ["Measured on Sr2Fe2O5 (Ima2): band gap 2.0 eV (film, optical transmission edge).", "Measured on Sr2Fe2O5 (Ima2): formation enthalpy -509.6 kcal/mol (298 K).", "Measured on Sr2Fe2O5 (Ima2): volume 13.57 Å³/atom (diffraction)."], "notes_on_the_results": {"notes": ["The crystal's relaxation began in space group C2/m with 18 atoms in the primitive cell, and ended within 0.03 Å of the higher symmetry of space group Fmmm.", "Through its 9 O, Sr shares faces with 5 Sr and 4 Fe, edges with 2 Fe, and corners with 9 Sr and 2 Fe. Through its 6 O, Fe1 shares faces with 8 Sr, and corners with 6 Fe (Fe–O–Fe 153 to 180°). Through its 4 O, Fe2 shares edges with 4 Sr and 1 Fe, and corners with 4 Sr and 2 Fe (Fe–O–Fe 153°).", "The crystal lies 27 meV per atom above another structure of this formula, one from the Materials Project in space group Pbcm. That structure has a formation energy of −2.415 eV per atom and 13.6 Å³ per atom, and is listed with 72 atoms in its primitive cell. On its own mesh of k-points, that structure's gap is 2.3 eV in r²SCAN+U (a full calculation may find another magnetic order, and a gap that differs by about 1 eV). The Materials Project or the COD lists a sample in that space group.", "Occupations of the d shells' natural orbitals, out of 1 for each spin, with U = 2.5 eV on Fe: Fe1, majority 1.00 × 3, 0.99, 0.98 and minority 0.31, 0.23, 0.12, 0.11, 0.10; Fe2, majority 1.00 × 2, 0.99 × 2, 0.98 and minority 0.25, 0.22 × 2, 0.15, 0.10."]}, "run_times": {"relaxation_and_ground_state": ["r²SCAN+U single point, 17 runs: from 6 s (18 atoms, 63 k-points, light settings) to 1.9 min (36 atoms, 32 k-points, spin-polarised, light settings) on 4 vCPUs, summing to 10 min.", "r²SCAN+U single point, 7 runs (spin-polarised): from 6 s to 48 s (both of those: 18 atoms, 63 k-points, light settings) on 16 vCPUs, summing to 2.5 min.", "r²SCAN+U search for the lowest filling of the orbitals (18 atoms, 9 k-points, spin-polarised, light settings): 43 s on 4 vCPUs (Intel Xeon 6975P-C).", "r²SCAN+U relaxation, 2 runs (spin-polarised): 16 s (18 atoms, 72 k-points, 6 steps) and 21 s (36 atoms, 16 k-points, 7 steps) on 16 vCPUs (AMD EPYC).", "r²SCAN+U relaxation (18 atoms, 75 k-points, spin-polarised, 5 steps): 80 s on 4 vCPUs (AMD EPYC).", "r²SCAN+U single point with band energies (36 atoms, 100 k-points, bands at 35 k-points, spin-polarised): 92 s on 16 vCPUs (Intel Xeon).", "r²SCAN+U single point with band energies (36 atoms, 100 k-points, bands at 9 k-points, spin-polarised): 98 s on 4 vCPUs (Intel Xeon 6975P-C).", "Together these used 2.2 vCPU-hours."]}}